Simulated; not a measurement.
{"formula": "Ba4Ta2O9", "space_group": "C2/c", "property": "refractive index and optical absorption", "method": {"name": "r²SCAN by independent particles, moved to HSE06's gap, without excitons, local fields, phonons or spin–orbit coupling", "program": "dft", "known_error": "In our tests on 54 crystals with direct gaps over 1.2 eV, it missed the refractive index measured below the gap by 3% on average, while Abbe numbers were about a quarter too high, and absorption near the edge was often only half the measured."}, "notes": ["The onsets share the error of HSE06's gap. In our tests on 35 oxides of early transition metals to which it gave over 4 eV, HSE06's gap was always wider than the measured one, mostly an edge of absorption, by 1.0 eV on average.", "The remaining notes are on the crystal's structure and ground state.", "In a wide-gap oxide of Ti, V, Nb, Ta, Mo or W, the gap in r²SCAN is typically 0 to 15% below the measured edge of absorption, by our tests."], "caution": "The crystal's structure or ground state is in some doubt; see the notes after the results.", "structure": {"cell": {"a": 10.234, "b": 6.029, "c": 16.172, "beta": 90.5}, "sites": [["Ba", "4a", 0, 0, 0], ["Ba", "4e", 0, 0.0138, 0.25], ["Ba", "8f", 0.165, 0.4863, 0.6138], ["Ta", "8f", 0.1683, 0.4869, 0.831], ["O", "4e", 0, 0.4771, 0.25], ["O", "8f", 0.0696, 0.2538, 0.8806], ["O", "8f", 0.1138, 0.2891, 0.4042], ["O", "8f", 0.173, 0.0784, 0.1131], ["O", "8f", 0.2409, 0.2211, 0.7435]], "relaxed_in": "r²SCAN", "starting_structure": "a calculated one from the Alexandria database"}, "values": {"refractive_index_at_long_wavelengths": 1.97, "electronic_permittivity": 3.89, "refractive_index_at_589_nm": 2.01, "refractive_index_at_589_nm_by_polarisation": {"nearly perpendicular to the ab plane": 1.99, "at 8° from a": 2.02, "along b": 2.03}, "birefringence_at_long_wavelengths": 0.039, "birefringence_at_589_nm": 0.042, "abbe_number": 36, "onset_of_direct_absorption_at_1_per_μm_eV": 5.31, "onset_above_band_gap_eV": 0.33, "onset_of_direct_absorption_at_10_per_μm_eV": 5.63, "direct_absorption_at_589_nm_per_μm": 0, "efficiency_of_an_ideal_solar_cell_0.5_μm_thick_by_direct_absorption_percent": 0.0}, "ground_state": {"method": "r²SCAN", "program": "dft", "energy_above_hull_meV_per_atom": 20, "magnetic_order": "none"}, "notes_on_the_results": {"notes": ["Every transition is moved up by 1.00 eV, which makes the least direct gap 5.12 eV, as in HSE06. The band gap in HSE06 is 4.98 eV, and without phonons nothing is absorbed between the two.", "The transition across r²SCAN's least direct gap, at Γ, is weak: its Kane energy 2|p|²/m is 0.02 eV, as a mean over polarisations. That is summed over the 2 transitions within about 0.03 eV of the lowest. The first transition at that point whose mean Kane energy is 1 eV or more lies 0.41 eV higher.", "The polarisations' onsets lie close together: their spread, from where one reaches 1 per μm to where all do, is 0.06 eV.", "Up to 12 eV, the mean ε₂, smoothed, has peaks of 5.0 at 7.5 eV, 4.3 at 9.3 eV and 4.6 at 10.5 eV.", "The remaining notes are on the crystal's structure and ground state.", "The crystal lies 20 meV per atom above another structure of this formula, one from the Materials Project in space group P6_3/m."]}, "run_times": {"this_property": ["HSE06 single point with band energies (30 atoms, 12 k-points, bands at 5 k-points): 45 s on 16 vCPUs (AMD EPYC).", "r²SCAN single point with independent-particle optics, 2 runs (30 atoms, 42 k-points): 22 s (1 k-point for the optics, 116 empty bands) and 9.3 min (161 empty bands) on 16 vCPUs (AMD EPYC).", "Together these used 2.8 vCPU-hours."]}}